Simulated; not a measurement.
{"formula": "K2CoI3Br", "space_group": "P2_1/m", "property": "magnetic ordering temperature, exchange couplings and magnons", "method": {"name": "r²SCAN+U+rVV10 (U = 2.3 eV on Co) fit to collinear orders' energies, with a classical Monte Carlo", "program": "The DFT code and UppASD 6.0.2", "known_error": "On oxides and fluorides with a U it was mostly too low, and came within a quarter of the measured ordering temperature for 7 of 9 in our first test but only 1 of 11 in a second, where it gave 0.1 to 2 times the measured one, and it was far too high for a ferromagnetic iodide."}, "notes": ["These values belong to the calculated collinear order, which may well not be the real one, and another order would have others.", "The couplings are from the energies of collinear orders, with the relaxed crystal held. 15 runs were made, in cells of up to 28 atoms. The k-meshes have 12 to 24 points.", "The Curie–Weiss temperature is much rougher than an ordering temperature, and can have the wrong sign where couplings compete.", "A coupling's neighbours are the number of such pairs that an atom of its first site has, on average.", "With the same couplings, quantum spins S would have mean-field and Curie–Weiss temperatures (S + 1)/S times as large as these classical ones.", "With a U the couplings and magnons may still be too strong. Classical spins order too low, which can hide that in the temperature.", "The values leave out spin–orbit coupling.", "The remaining notes are on the crystal's structure and ground state.", "In our tests on five chlorides and bromides, the gap in r²SCAN with a U was up to 1.5 eV too narrow.", "With spin–orbit coupling a gap in r²SCAN+U+rVV10 is usually too narrow, so it needn't be nearer the real one than the gap without.", "r²SCAN+U+rVV10 can choose the wrong magnetic order, or give one to a crystal that really has none."], "caution": "Some of these results are doubtful; see the notes after them.", "structure": {"cell": {"a": 7.311, "b": 8.014, "c": 9.634, "beta": 108.68}, "sites": [["K", "2e", 0.2003, 0.25, 0.046], ["K", "2e", 0.2963, 0.25, 0.5721], ["Co", "2e", 0.7809, 0.25, 0.2151], ["I", "2e", 0.6113, 0.25, 0.9309], ["I", "4f", -0.0116, 0.4938, 0.7228], ["Br", "2e", 0.5607, 0.25, 0.3545]], "relaxed_in": "r²SCAN+U+rVV10 (U = 2.3 eV on Co)", "starting_structure": "a calculated one, made by putting other elements into a structure from the Materials Project or the Crystallography Open Database and relaxing it with the learned potential PET-OMat"}, "values": {"neel_temperature_K": null, "mean_field_temperature_K": null, "curie_weiss_temperature_K": -11, "model_keeps_the_order": null, "magnon_bandwidth_meV": null, "mean_spins_with_what_they_induce_μB": {"Co": 3.0}, "chief_couplings": [{"pair": "Co–Co", "distance_Å": 6.26, "neighbours": 2, "spins": "half opposed", "J_meV": 0.03}, {"pair": "Co–Co", "distance_Å": 6.72, "neighbours": 2, "spins": "half opposed", "J_meV": 0.02}, {"pair": "Co–Co", "distance_Å": 7.21, "neighbours": 2, "spins": "half opposed", "J_meV": -0.46}, {"pair": "Co–Co", "distance_Å": 7.31, "neighbours": 2, "spins": "opposed", "J_meV": -0.06}, {"pair": "Co–Co", "distance_Å": 8.01, "neighbours": 2, "spins": "opposed", "J_meV": -0.93}, {"pair": "Co–Co", "distance_Å": 8.8, "neighbours": 2, "spins": "half opposed", "J_meV": -0.02}]}, "ground_state": {"method": "r²SCAN+U+rVV10", "program": "dft", "energy_above_hull_meV_per_atom": 16, "magnetic_order": "antiferromagnetic"}, "notes_on_the_results": {"notes": ["They are fitted to E = −Σ J e·e over pairs of unit vectors, so a positive J favours parallel spins. There are 6 couplings, out to 8.8 Å, which take in those of longer bonds. The fit misses the energies by 0.02 meV per spin, where those energies span 2.4 meV per spin.", "All of one atom's couplings add up to: Co +1.98 meV. In such a sum each counts as positive where it favours this order. In the model, parallel spins lie 2.4 meV per spin above this order, with the structure held.", "Cooled in UppASD, the model ends in a spiral or canted state, 0.04 meV per spin below this order. That gain is 3.5% of the cooled state's energy. In that state the Co–Co pairs at 7.21 Å that are parallel in this order have a mean cosine of −0.15, and the Co–Co pairs at 7.21 Å that are opposed in this order have a mean cosine of −0.14. The gain is under twice what the fit misses its own energies by, so it doesn't show which state is really lower.", "In a classical Monte Carlo (UppASD) the cooled state orders at 2.2 K, against 7.7 K in mean field. Since that state isn't the collinear order that was calculated, neither of its temperatures is given as a value. In one direction its order has next to no stiffness, since its layers or chains are hardly coupled or since couplings cancel, and a lone layer or chain of such spins never quite orders. So the Monte Carlo's figure is only an estimate: the temperature at which the order spreads across the finite sample that was simulated, or across one of its layers. Whether and where the real crystal orders would depend on its anisotropy and on quantum fluctuations, which are left out.", "The remaining notes are on the crystal's structure and ground state.", "The ground state's band edges weren't searched for again with spin–orbit coupling, so its gap with that may be too wide."]}, "run_times": {"this_property": ["r²SCAN+U+rVV10 single point, 15 runs (spin-polarised): from 10 s to 45 s (both of those: 28 atoms, 12 k-points) on 16 vCPUs, summing to 6.0 min.", "UppASD, classical Heisenberg Monte Carlo temperature scan with the model's ground state (4 spins and 24 couplings per cell, supercells of some thousands of spins): 58 s on 16 vCPUs (Intel Xeon).", "Together these used 1.8 vCPU-hours."]}}